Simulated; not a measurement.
{"formula": "Sc2Ni2Sn", "space_group": "Cmmm", "property": "relaxed structure and formation energy", "method": {"name": "r²SCAN", "program": "dft", "known_error": "On alloys and other crystals with few anions or none in our tests, it missed measured formation enthalpies by 0.05 eV per atom and volumes by 1.5% on average. Its competing phases and elements may have used any of our builds. Put on one zero, their energies agreed within 0.13 meV per atom in nine of ten, but about one magnetic run in fifty ended in another state."}, "notes": ["A learned potential took the relaxation's first steps, and DFT finished it. No distortion of lower symmetry was looked for, except any that an order of spins or orbitals brings, so the crystal may be unstable against one.", "The values with spin–orbit coupling rest on a further run, with no atom moved. All the others leave it out.", "The hull is built from a list of measured and predicted phases of these elements, in the same method. Most of those were relaxed by a learned potential and then loosely by DFT, which in a few left the potential's cell as it was.", "In our tests the cohesive energies of 22 transition metals missed by 0.4 eV per atom on average, and a compound carries its elements' errors in proportion.", "The states at the Fermi level are averaged over about 0.1 eV.", "The formation energy is relative to hcp Sc (ferromagnetic in r²SCAN, unlike the real metal; the moments lower that metal by about 40 meV per Sc atom), ferromagnetic fcc Ni and grey Sn.", "r²SCAN puts grey tin, the reference for Sn, about 0.1 eV per atom too far below white tin, the metal (against the real difference in Mehl et al., arXiv:2010.07168). So a metal's formation energy can be about 0.1 eV too high for each Sn atom, as our fit to measured intermetallics also finds, with a wide scatter. That changes its energy above the hull only where elemental Sn is a competing phase."], "values": {"formation_energy_eV_per_atom": -0.587, "energy_above_hull_meV_per_atom": 20, "cohesive_energy_eV_per_atom": 4.71, "band_gap_eV": 0.0, "states_at_fermi_level_per_eV_per_atom": 0.6, "unenhanced_sommerfeld_coefficient_mJ_per_K2_per_mol_of_atoms": 1.41, "density_g_per_cm3": 6.25, "volume_Å3_per_atom": 17.32, "magnetic_order": "none", "formation_energy_with_spin_orbit_eV_per_atom": -0.588, "band_gap_with_spin_orbit_eV": 0.0, "states_at_fermi_level_with_spin_orbit_per_eV_per_atom": 0.6, "dimensions_of_bonding": 3, "is_polar": false, "nearest_neighbours_Å": {"Ni–Ni": 2.43, "Ni–Sn": 2.62, "Sc–Ni": 2.67}, "neighbours": {"Sc": "6 Ni (4 at 2.67 and 2 at 2.76 Å), 4 Sn at 3.17 Å and 2 Sc at 3.33 Å", "Ni": "2 Ni at 2.43 Å, 1 Sn at 2.62 Å and 6 Sc (4 at 2.67 and 2 at 2.76 Å)", "Sn": "2 Ni at 2.62 Å (180° apart), 8 Sc at 3.17 Å and 2 Sn at 3.33 Å [distorted cuboctahedron]"}, "lowest_mixture_of_other_formulas": [{"formula": "ScNi2", "space_group": "Fd-3m", "share_of_atoms": 0.4, "formation_energy_eV_per_atom": -0.488, "structure_is_from": "the Materials Project"}, {"formula": "Sc3Ni4Sn3", "space_group": "P3m1", "share_of_atoms": 0.333, "formation_energy_eV_per_atom": -0.634, "structure_is_from": "our own calculations"}, {"formula": "Sc5Sn3", "space_group": "P6_3/mcm", "share_of_atoms": 0.267, "formation_energy_eV_per_atom": -0.753, "structure_is_from": "the Materials Project"}], "energy_above_that_mixture_meV_per_atom": 20}, "measured": ["Measured on Sc2Ni2Sn (P4/mbm): volume 17.00 Å³/atom (diffraction)."], "structure": {"cell": {"a": 3.893, "b": 13.369, "c": 3.329}, "sites": [["Sc", "4i", 0, 0.1401, 0], ["Ni", "4j", 0, 0.3044, 0.5], ["Sn", "2c", 0.5, 0, 0.5]], "relaxed_in": "r²SCAN", "before_relaxation": {"source": "a calculated one from the Alexandria database", "space_group": "Cmmm", "cell": {"a": 3.893, "b": 13.486, "c": 3.376}, "sites": [["Sc", "4i", 0, 0.1397, 0], ["Ni", "4j", 0, 0.3044, 0.5], ["Sn", "2c", 0.5, 0, 0.5]]}}, "notes_on_the_results": {"notes": ["Another structure of this formula, a measured one (COD 1539766) in space group P4/mbm, lies 7 meV per atom below the crystal. That structure has a formation energy of −0.595 eV per atom and 16.8 Å³ per atom, and is listed with 10 atoms in its primitive cell. On its own mesh of k-points, that structure's gap is zero in r²SCAN.", "No lower state came from starting with parallel or opposed spins."]}, "run_times": {"relaxation_and_ground_state": ["The learned potential PET-OMat, first guess at the structure, which DFT may not use (5 atoms): 20 s on 4 vCPUs (AMD EPYC).", "r²SCAN single point, 10 runs: from 9 s (5 atoms, 384 k-points, light settings) to 35 s (10 atoms, 192 k-points, spin-polarised, light settings) on 4 vCPUs (Intel Xeon), summing to 3.4 min.", "r²SCAN single point (10 atoms, 192 k-points, spin-polarised, light settings): 18 s on 16 vCPUs (Intel Xeon).", "r²SCAN relaxation (5 atoms, 448 k-points, 6 steps): 25 s on 4 vCPUs (Intel Xeon).", "r²SCAN single point with band energies (5 atoms, 480 k-points, bands at 418 k-points): 18 s on 4 vCPUs (Intel Xeon).", "r²SCAN single point with density of states (5 atoms, 256 k-points, 2,048-point k-mesh for the density of states): 18 s on 4 vCPUs (Intel Xeon).", "r²SCAN+SOC single point with density of states (5 atoms, 256 k-points, 2,048-point k-mesh for the density of states): 27 s on 16 vCPUs (Intel Xeon).", "Together these used 31 vCPU-minutes."]}}